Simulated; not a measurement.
{"series": "Au on Zr's site in different crystals", "what_changes": "the host, in order of its band gap", "about": "These values are gathered from the members' own records, and the series may have further members that aren't given here. A pair of members is compared in the methods that have both. The methods disagree on it if two put it in opposite orders, each by more than any stated margin, and it's otherwise too close to tell if one is within that margin. Signs are counted likewise. A percentage is null where the mean size is within the margin. Agreement between methods doesn't show that they're right.", "quantities": [{"quantity": "the donor level, at which it stops being positive, in eV below the conduction-band bottom", "methods_and_checks": ["Each member is one guest atom in a supercell at one k-point, corrected for the cell's size, and usually by a larger cell in r²SCAN, which in narrow gaps has four. With VASP its structures were searched for in PBEsol and relaxed in r²SCAN, with rVV10 where that is named. The hybrids HSE06 and DD-RSH-CAM, in our DFT code, start mainly from those and from each other's, and r²SCAN's levels are set against HSE06's band edges, so the three aren't independent. Spin–orbit coupling is left out. Where an element has several sites, members may be on different ones. A value that isn't settled is left out, and the members' own records have further doubts. On 104 measured levels r²SCAN was 14% of the gap off on average, which passed our mark. It missed on 3d metals on a site and in Ge. On 105 measured levels HSE06 was 13% of the gap off on average, which passed our mark. It missed on 3d metals on a site, on interstitials and in Ge. On 98 measured levels DD-RSH-CAM was 16% of the gap off on average, which passed our mark. It missed on 3d metals on a site, on interstitials, in Ge, on single acceptors, on interstitial hydrogen and on 3d metals. The tests of the method as it's run here weren't blind: the calculation, and our rules for which values count, were refined after results on those cases had been seen, though nothing was fitted to them. In earlier blind tests against measurement, all three passed our mark on hydrogen and missed it on single donors, and r²SCAN passed it on 3d metals and missed it on single acceptors. A level in the gap is never negative, so the tally of signs says nothing here."], "members": [{"member": "Pb2ZrTiO6 (R3m)", "note": "It is (+1/−2) in r²SCAN. It is (+1/−1) in HSE06 and DD-RSH-CAM. It rests on a trapped carrier's orbital in r²SCAN.", "r²SCAN": 2.62, "HSE06": 2.81, "DD-RSH-CAM": 3.24}, {"member": "PbZrO3 (Pbam)", "note": "It is (+1/−1) in r²SCAN and HSE06. It isn't settled in DD-RSH-CAM. The host is probably unstable at 0 K.", "r²SCAN": 2.65, "HSE06": 2.93}, {"member": "ZrO2 (P2_1/c)", "note": "It is (+1/−1) in each method. It was also given starting structures that our other runs suggested, which other members may have lacked.", "r²SCAN": 3.71, "HSE06": 3.88, "DD-RSH-CAM": 4.21}, {"member": "HfZrO4 (Cmmm)", "note": "It is (+1/−1) in HSE06 and DD-RSH-CAM.", "r²SCAN": 3.49, "HSE06": 3.59, "DD-RSH-CAM": 4.23}, {"member": "HfZrO4 (P-1)", "note": "It is (+1/−1) in each method. It was also given starting structures that our other runs suggested, which other members may have lacked.", "r²SCAN": 3.9, "HSE06": 4.08, "DD-RSH-CAM": 4.68}, {"member": "ZrO2 (Pca2_1)", "note": "It was also given starting structures that our other runs suggested, which other members may have lacked.", "r²SCAN": 4.09, "HSE06": 4.12, "DD-RSH-CAM": 4.66}, {"member": "HfZrO4 (P2_1)", "note": "It was also given starting structures that our other runs suggested, which other members may have lacked.", "r²SCAN": 4.35, "HSE06": 4.41, "DD-RSH-CAM": 4.99}, {"member": "ZrSiO4 (I4_1/amd)", "note": "It is (+2/0) in DD-RSH-CAM. It has no larger supercell.", "r²SCAN": 5.52, "HSE06": 5.77, "DD-RSH-CAM": 6.25}], "agreement": {"margin": 0.05, "all methods": {"on_each_member's_sign": {"agree": 8, "disagree": 0}, "on_each_pair's_order": {"agree": 25, "disagree": 0, "too_close_to_tell": 3}}, "HSE06 against r²SCAN": {"on_each_member's_sign": {"agree": 8, "disagree": 0}, "on_each_pair's_order": {"agree": 26, "disagree": 0, "too_close_to_tell": 2}, "mean_difference": 0.158, "mean_absolute_difference_as_percent_of_the_mean_size": 4.2, "mean_absolute_difference_in_changes_between_members_as_percent_of_their_mean_size": 9.7}, "DD-RSH-CAM against r²SCAN": {"on_each_member's_sign": {"agree": 7, "disagree": 0}, "on_each_pair's_order": {"agree": 19, "disagree": 0, "too_close_to_tell": 2}, "mean_difference": 0.654, "mean_absolute_difference_as_percent_of_the_mean_size": 16.5, "mean_absolute_difference_in_changes_between_members_as_percent_of_their_mean_size": 11.9}}}, {"quantity": "the acceptor level, at which it turns negative, in eV above the valence-band top", "methods_and_checks": ["Each member is one guest atom in a supercell at one k-point, corrected for the cell's size, and usually by a larger cell in r²SCAN, which in narrow gaps has four. With VASP its structures were searched for in PBEsol and relaxed in r²SCAN, with rVV10 where that is named. The hybrids HSE06 and DD-RSH-CAM, in our DFT code, start mainly from those and from each other's, and r²SCAN's levels are set against HSE06's band edges, so the three aren't independent. Spin–orbit coupling is left out. Where an element has several sites, members may be on different ones. A value that isn't settled is left out, and the members' own records have further doubts. On 104 measured levels r²SCAN was 14% of the gap off on average, which passed our mark. It missed on 3d metals on a site and in Ge. On 105 measured levels HSE06 was 13% of the gap off on average, which passed our mark. It missed on 3d metals on a site, on interstitials and in Ge. On 98 measured levels DD-RSH-CAM was 16% of the gap off on average, which passed our mark. It missed on 3d metals on a site, on interstitials, in Ge, on single acceptors, on interstitial hydrogen and on 3d metals. The tests of the method as it's run here weren't blind: the calculation, and our rules for which values count, were refined after results on those cases had been seen, though nothing was fitted to them. In earlier blind tests against measurement, all three passed our mark on hydrogen and missed it on single donors, and r²SCAN passed it on 3d metals and missed it on single acceptors. A level in the gap is never negative, so the tally of signs says nothing here."], "members": [{"member": "Pb2ZrTiO6 (R3m)", "note": "It is (+1/−2) in r²SCAN. It is (+1/−1) in HSE06 and DD-RSH-CAM. It rests on a trapped carrier's orbital in r²SCAN.", "r²SCAN": 1.26, "HSE06": 1.11, "DD-RSH-CAM": 1.17}, {"member": "PbZrO3 (Pbam)", "note": "It is (+1/−1) in r²SCAN and HSE06. It isn't settled in DD-RSH-CAM. The host is probably unstable at 0 K.", "r²SCAN": 1.21, "HSE06": 1.0}, {"member": "ZrO2 (P2_1/c)", "note": "It is (+1/−1) in each method. It was also given starting structures that our other runs suggested, which other members may have lacked.", "r²SCAN": 1.5, "HSE06": 1.41, "DD-RSH-CAM": 2.11}, {"member": "HfZrO4 (Cmmm)", "note": "It is (+1/−1) in HSE06 and DD-RSH-CAM.", "r²SCAN": 1.88, "HSE06": 1.76, "DD-RSH-CAM": 2.29}, {"member": "HfZrO4 (P-1)", "note": "It is (+1/−1) in each method. It was also given starting structures that our other runs suggested, which other members may have lacked.", "r²SCAN": 1.48, "HSE06": 1.37, "DD-RSH-CAM": 1.84}, {"member": "ZrO2 (Pca2_1)", "note": "It was also given starting structures that our other runs suggested, which other members may have lacked.", "r²SCAN": 1.58, "HSE06": 1.46, "DD-RSH-CAM": 2.09}, {"member": "HfZrO4 (P2_1)", "note": "It was also given starting structures that our other runs suggested, which other members may have lacked.", "r²SCAN": 1.6, "HSE06": 1.47, "DD-RSH-CAM": 2.11}, {"member": "ZrSiO4 (I4_1/amd)", "note": "It has no larger supercell.", "r²SCAN": 1.84, "HSE06": 1.6, "DD-RSH-CAM": 2.4}], "agreement": {"margin": 0.05, "all methods": {"on_each_member's_sign": {"agree": 8, "disagree": 0}, "on_each_pair's_order": {"agree": 22, "disagree": 1, "too_close_to_tell": 5}}, "HSE06 against r²SCAN": {"on_each_member's_sign": {"agree": 8, "disagree": 0}, "on_each_pair's_order": {"agree": 23, "disagree": 0, "too_close_to_tell": 5}, "mean_difference": -0.146, "mean_absolute_difference_as_percent_of_the_mean_size": 9.5, "mean_absolute_difference_in_changes_between_members_as_percent_of_their_mean_size": 20.5}, "DD-RSH-CAM against r²SCAN": {"on_each_member's_sign": {"agree": 7, "disagree": 0}, "on_each_pair's_order": {"agree": 16, "disagree": 0, "too_close_to_tell": 5}, "mean_difference": 0.41, "mean_absolute_difference_as_percent_of_the_mean_size": 27.4, "mean_absolute_difference_in_changes_between_members_as_percent_of_their_mean_size": 97.0}}}, {"quantity": "formation energy from the elements at 0 K, with the Fermi level in mid-gap, in eV", "methods_and_checks": ["The guest comes from its element at 0 K, and any atom that it replaces returns to its own, so no compound limits their chemical potentials. The Fermi level is in the middle of HSE06's gap, and each method has its own lowest charge there. The elements have r²SCAN's structures and magnetic orders in each method, but for weak moments and moves worth under 0.05 eV, and any change that r²SCAN found in a larger supercell is added in each. Unless it's noted otherwise, the r²SCAN and rev-vdW-DF2 values are VASP's, shifted by our DFT code's difference from it on single points in r²SCAN. The HSE06 value comes from the same code and supercells as its levels, with no dispersion forces. The rev-vdW-DF2 value comes from single points in VASP on r²SCAN's structures and spins, at each charge within 0.5 eV of the lowest in r²SCAN. HSE06's and rev-vdW-DF2's formation energies haven't been checked against measurements."], "members": [{"member": "Pb2ZrTiO6 (R3m)", "r²SCAN": 9.94, "rev-vdW-DF2": 9.32}, {"member": "ZrO2 (P2_1/c)", "note": "HSE06's value rests on elemental Zr, and a hybrid is poorly suited to a metal with partly filled d bands. It was also given starting structures that our other runs suggested, which other members may have lacked.", "r²SCAN": 11.57, "HSE06": 11.76, "rev-vdW-DF2": 11.01}, {"member": "HfZrO4 (Cmmm)", "note": "HSE06's value rests on elemental Zr, and a hybrid is poorly suited to a metal with partly filled d bands.", "r²SCAN": 11.58, "HSE06": 11.76, "rev-vdW-DF2": 11.03}, {"member": "HfZrO4 (P-1)", "note": "HSE06's value rests on elemental Zr, and a hybrid is poorly suited to a metal with partly filled d bands. It was also given starting structures that our other runs suggested, which other members may have lacked.", "r²SCAN": 11.56, "HSE06": 11.75, "rev-vdW-DF2": 11.05}, {"member": "ZrO2 (Pca2_1)", "note": "HSE06's value rests on elemental Zr, and a hybrid is poorly suited to a metal with partly filled d bands. It was also given starting structures that our other runs suggested, which other members may have lacked.", "r²SCAN": 11.38, "HSE06": 11.68, "rev-vdW-DF2": 10.73}, {"member": "HfZrO4 (P2_1)", "note": "HSE06's value rests on elemental Zr, and a hybrid is poorly suited to a metal with partly filled d bands. It was also given starting structures that our other runs suggested, which other members may have lacked.", "r²SCAN": 11.32, "HSE06": 11.62, "rev-vdW-DF2": 10.71}, {"member": "ZrSiO4 (I4_1/amd)", "note": "HSE06's value rests on elemental Zr, and a hybrid is poorly suited to a metal with partly filled d bands. It has no larger supercell.", "r²SCAN": 13.24, "HSE06": 13.2, "rev-vdW-DF2": 12.8}], "agreement": {"margin": 0.1, "all methods": {"on_each_member's_sign": {"agree": 7, "disagree": 0}, "on_each_pair's_order": {"agree": 14, "disagree": 0, "too_close_to_tell": 7}}, "rev-vdW-DF2 against r²SCAN": {"on_each_member's_sign": {"agree": 7, "disagree": 0}, "on_each_pair's_order": {"agree": 17, "disagree": 0, "too_close_to_tell": 4}, "mean_difference": -0.563, "mean_absolute_difference_as_percent_of_the_mean_size": 4.9, "mean_absolute_difference_in_changes_between_members_as_percent_of_their_mean_size": 8.6}, "HSE06 against r²SCAN": {"on_each_member's_sign": {"agree": 6, "disagree": 0}, "on_each_pair's_order": {"agree": 8, "disagree": 0, "too_close_to_tell": 7}, "mean_difference": 0.187, "mean_absolute_difference_as_percent_of_the_mean_size": 1.7, "mean_absolute_difference_in_changes_between_members_as_percent_of_their_mean_size": 20.2}}}]}